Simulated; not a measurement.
{"property": "how strain changes a point defect's energies", "host": "orthorhombic NiSi", "formula": "NiSi", "defect": "Ge on a site of Si", "symbol": "Ge_Si", "method": "Plane-wave PAW DFT, in a supercell of 96 sites with 4×4×4 k-points, Methfessel–Paxton smearing of 0.2 eV and the defect's own symmetry, at 0 K and without vibrations, dispersion or spin–orbit coupling. It started on that site and was rattled and relaxed, and no other site was searched. PBEsol relaxed the atoms to 0.005 eV/Å without strain, and to 0.01 at each strain of the series. r²SCAN and RPBE each moved the atoms again, without strain. Each method has its own lattice and elastic constants, and its cutoff's middle is 390 eV in PBEsol, 570 eV in r²SCAN and 390 eV in RPBE. Each relaxed cell was searched for lower electronic states of that symmetry. A strained one starts from the unstrained structure and magnetic order, so another form may come lower under strain. Dipoles come from the stress less the perfect supercell's, averaged over the defect's own symmetry.", "known_error": "On about 4×4×4 k-points the main method (PBEsol, or RPBE in Fe, Co and Ni) missed 63 measured volumes of solutes and vacancies in elemental metals by just over 25% of their mean size on average, with every clear sign right, which narrowly fails a mark that was set beforehand. It was worst in iron and for both vacancies that were checked, whose contractions came out about twice the measured ones. No compound was checked. The series' departures from straight lines depend on the k-mesh, and are unsure.", "definitions": "Strain and stress are positive in tension. The conventional cell's a lies along x and its b in the plane of x and y, and tensors are listed as xx, yy, zz, yz, xz and xy. The elastic dipole is minus the formation energy's slope in the strain, with the atoms' chemical potentials fixed. The relaxation volume is that energy's slope in the pressure, where 1 Å³ is 6.24 meV/GPa. It's the crystal's change of volume at a fixed number of sites. An atom's listed neighbours are only its nearest, and may leave out bonds that are over about a tenth longer. Under biaxial strain the crystal is a film on the named plane with a free face, and under uniaxial stress a bar along the named direction with free sides, both by linear elasticity.", "notes": ["In this host the slopes under biaxial strain or uniaxial stress depend on the k-mesh, and are rough. In four repeats on a finer k-mesh in this host, a slope under biaxial strain or uniaxial stress moved by 12 to 43% of its record's largest."], "host_crystal": {"space_group": "Pnma", "a_b_c_Å": {"PBEsol": [5.099, 3.359, 5.511], "r²SCAN": [5.111, 3.345, 5.568], "RPBE": [5.213, 3.378, 5.667]}, "volume_per_atom_Å3": {"PBEsol": 11.8, "r²SCAN": 11.9, "RPBE": 12.48}, "bulk_modulus_GPa": {"PBEsol": 182, "r²SCAN": 179, "RPBE": 156}, "elastic_constants_in_PBEsol_GPa": {"C11": 294, "C12": 178, "C13": 100, "C22": 244, "C23": 165, "C33": 246, "C44": 119, "C55": 142, "C66": 141}}, "structure_in_PBEsol": {"point_group_within_0.04_Å": "m", "in_words": "One Ge has 6 Ni at 2.31 to 2.42 Å, and lies on a site of Si, which in the perfect crystal has 6 neighbours at a mean 2.33 Å.", "nearest_atoms_Å": ["Ge 0.00 0.00 0.00", "Ni 1.70 0.00 -1.56", "Ni -1.00 -1.72 1.25", "Ni -1.00 1.72 1.25", "Ni -0.89 0.00 -2.25", "Ni 1.60 1.72 0.54", "Ni 1.60 -1.72 0.54"]}, "Bader_charges_and_volumes_in_PBEsol": "Ge +0.25 e and 13.2 Å³; the perfect host's Ni -0.57 e and 12.2 Å³; the perfect host's Si +0.57 e and 11.4 Å³", "elastic_dipole_eV": {"PBEsol": [3.2, 3.0, 2.9, 0.0, -0.2, 0.0], "r²SCAN": [3.3, 3.0, 3.0, 0.0, -0.1, 0.0], "RPBE": [3.3, 3.1, 3.0, 0.0, -0.1, 0.0]}, "relaxation_volume_Å3": {"PBEsol": 2.6, "r²SCAN": 2.8, "RPBE": 3.2}, "slopes_of_the_formation_energy": {"meV_per_%_of_biaxial_strain": {"(0 0 1)": {"PBEsol": -31, "r²SCAN": -34, "RPBE": -34}}, "meV_per_%_of_strain_under_uniaxial_stress": {"[1 0 0]": {"PBEsol": -11, "r²SCAN": -12, "RPBE": -11}}}, "agreement_of_the_methods": "Each of the defect's volumes and slopes has 3 methods. Of the 3 that aren't close to zero, they agree on every sign, and their range is a median 9% of the largest size.", "series_in_PBEsol": {"hydrostatic_pressure": {"volume_change_%": [-1.5, 0.0, 1.5], "pressure_GPa": [2.82, 0.0, -2.63], "defect": {"change_in_formation_energy_meV": [46, 0, -45], "mean_distance_from_Ge_to_its_6_nearest_Ni_Å": [2.363, 2.374, 2.385]}}, "biaxial_strain_on_(0 0 1)": {"strain_%": [-2.0, -1.0, 0.0, 1.0, 2.0], "stress_GPa": [-6.68, -3.2, 0.0, 2.91, 5.59], "volume_change_per_unit_strain": 0.92, "defect": {"change_in_formation_energy_meV": [62, 31, 0, -30, -60], "mean_distance_from_Ge_to_its_6_nearest_Ni_Å": [2.359, 2.366, 2.374, 2.382, 2.39]}}, "uniaxial_stress_along_[1 0 0]": {"strain_%": [-1.0, 0.0, 1.0], "stress_GPa": [-1.74, 0.0, 1.46], "volume_change_per_unit_strain": 0.32, "defect": {"change_in_formation_energy_meV": [12, 0, -12], "mean_distance_from_Ge_to_its_6_nearest_Ni_Å": [2.372, 2.374, 2.376]}}}, "run_times": ["PBEsol relaxation, in the DFT code (96 atoms): 13 s on 32 vCPUs (AMD EPYC).", "PBEsol relaxation and search for lower states of the perfect supercell, in the DFT code (96 atoms): 40 s on 32 vCPUs (AMD EPYC).", "PBEsol relaxation and search for lower states, in the DFT code (96 atoms): 109 s on 32 vCPUs (AMD EPYC).", "PBEsol relaxations and searches for lower states under strain of the perfect supercell, in the DFT code, 3 runs (96 atoms): 86 to 167 s each on 32 vCPUs (AMD EPYC).", "PBEsol relaxations and searches for lower states under strain, in the DFT code, 3 runs (96 atoms): 203 to 438 s each on 32 vCPUs (AMD EPYC).", "r²SCAN relaxation and search for lower states of the perfect supercell, in the DFT code (96 atoms): 93 s on 32 vCPUs (AMD EPYC).", "r²SCAN relaxation and search for lower states, in the DFT code (96 atoms): 234 s on 32 vCPUs (AMD EPYC).", "RPBE relaxation and search for lower states of the perfect supercell, in the DFT code (96 atoms): 44 s on 32 vCPUs (AMD EPYC).", "RPBE relaxation and search for lower states, in the DFT code (96 atoms): 154 s on 32 vCPUs (AMD EPYC)."]}